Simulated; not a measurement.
{"property": "capture of carriers at a defect's level", "host": "silicon", "formula": "Si", "space_group": "Fd-3m", "defect": "Se on a site of Si", "symbol": "Se_Si", "level": "(+2/+1)", "series": ["Capture at the levels of Se_Si in silicon", "Capture at the (+2/+1) level of Se_Si in silicon, alone and with a neighbouring defect", "Capture at the (+2/+1) level of defects on a site of Si in silicon", "Capture at the (+2/+1) level of Se on a group-IV site, in several hosts"], "method": "Every value is calculated by DFT, and not measured, in our plane-wave PAW DFT code. Each is under its method's name: the screened hybrid HSE06; DD-r²SCAN, which is r²SCAN with a share of 1/ε∞ = 0.089 of unscreened exact exchange; the middle-range hybrid HISS; or plain r²SCAN, whose gap is too narrow. The cell has 216 sites, on r²SCAN's lattice, with a shifted 2×2×2 k-mesh and smooth cutoffs centred on 300 eV (HSE06 and HISS) and 450 eV (DD-r²SCAN and r²SCAN). Each charge's start came from a search of many sites, shapes and spins in r²SCAN and HSE06, on an earlier build. HSE06 relaxed those starts. To find two states that a downhill path joins, one charge's structure is then given the other charge and relaxed. Each method relaxed both states at those spins, and followed each along the line through the minima, with closed shells kept unpolarised. Lower electronic states were searched for at both minima's structures, and not at the other points. The points take a looser SCF tolerance than the default, which moved a test's energy by under 0.2 meV. Where the carrier leaves its orbital on the defect, the difference of the two curves is extended as a straight line. Levels have Kumagai and Oba's correction (Phys. Rev. B 89, 195205), and count from that method's own band edges. Cross-sections follow Alkauskas, Yan and Van de Walle (Phys. Rev. B 90, 075202), on each method's anharmonic curves. All take HSE06's electron–phonon coupling with the bands within 26 meV of the edge, uncorrected for the cell's charge, and a point charge's Sommerfeld factor at HSE06's harmonic mean mass. That analysis is by our own code. There is no spin–orbit coupling, dispersion term, vibrational entropy or narrowing of the gap by vibrations.", "lab_check": {"result": "This kind missed most of the marks that were set before it was compared with measurements. Only its levels passed. The figures are HSE06's, mostly for Si, Ge and GaN, and no gate oxide or silicon nitride was checked.", "levels": "Passed in HSE06 and DD-r²SCAN, and missed in the other two. 55 of 57 were found, and missed by 0.13 eV on average (10% of the gap), and by up to 0.67. DD-r²SCAN's missed by 0.13, HISS's by 0.18 and r²SCAN's by 0.28. Differences within a host missed by 0.14 eV, which is 90% of their mean size, though those over 0.2 eV had the right sign in 93% of pairs. The only three in oxides (Ga₂O₃ and ZnO) were all about 0.4 eV too shallow (34 to 71% of their depth). HSE06's gaps of GaN and AlN are 8% too narrow, and the other hybrids' 5 to 16% too wide. Oxides' gaps may be further off.", "relaxation_energies": "Missed. 20 were too large by 0.17 eV on average (53% of the measured mean), as an offset and not a factor, and the other hybrids' were larger still. In GaN about 0.07 eV of that comes from how the measured ones are defined. Changes within a host were good to 28%, and those over 0.1 eV had the right sign in 96% of pairs. Ten phonon energies were 37% too low, largely as they leave out the ions beyond the cell.", "light": "Missed. All 16 energies were too low, by 0.45 eV on average (17%; DD-r²SCAN's missed by 12% and HISS's by 11%) and by up to 1.3 in ZnO, though changes over 0.2 eV within a host all had the right sign. Ten widths in GaN were within 11% on average, but their order was unreliable.", "cross_sections": "Missed badly. 30 of 44 got a value. The 16 that release under three times their relaxation energy were off by a median factor of 10, and by up to 10⁵. The other 14 were off by a median factor of about 6,000, and by up to 10¹⁰ or more, nearly all too low, as were all 7 at attractive centres.", "barriers": "Missed. The cross-sections' own had a value for only 11, which missed by 0.02 eV on average, or as much as their size. Of the 16 classical barriers on the curves, 8 were under 0.1 eV, and the rest were 0.12 to 2.3 eV. So a high barrier or a small cross-section here doesn't show that the real capture is slow."}, "known_error": "A random sample, of 69 levels of 25 defects, was repeated in HSE06 in a cell about twice as large, at one k-point. In gaps over 2 eV the levels moved by 0.3% of the gap on average, the relaxation energies by 1.5% of their mean and the barriers by 5% of theirs. In narrower gaps those were 1.3%, 7% and 27%, the last mostly in a few cases. Cross-sections typically moved under twofold, but at worst by over 10⁵ (in Ge). By the later, fuller set of those repeats, about one in nine distances between the minima, and one in seven Huang–Rhys factors, moved by 10% or more. Searching 26 crossings in all coordinates changed their barriers by about 20% of their mean, and lowered 5 by over 0.1 eV. In a small cell, VASP's HSE06 repeated 172 sums of the two relaxation energies to 0.3% of their mean in the wider gaps, and to 0.5% in the narrower. In one more it ended in another electronic state, and was 55% higher. A barrier that rests on an extended curve is rough. Searching 61 defects again, with three times the random moves, found a lower state at 7 of their 183 stable charges (4%).", "definitions": "Q is the mass-weighted distance along the straight line from the higher charge's minimum (x = 0) to the lower's (x = 1). A charge's relaxation energy is its energy at the other's structure above its own minimum. Its phonon energy is from the cell's curvature along Q about that minimum, and its Huang–Rhys factor counts the phonons in its relaxation. A barrier on the curves is the least classical energy at which the two states meet, with the carrier at its band's edge. Tunnelling or a crossing off the line can make a real activation energy far lower, and a repulsive centre's field adds to it. Marcus's is (released − λ)²/4λ, for the mean relaxation energy λ, where the two are within twofold. A capture is inverted if it releases more than the final charge's relaxation energy. Light's energies are vertical ones, between the level and that band's edge. They're given where they lie in the gap and both charges keep the carrier on the defect, and don't show that it glows. A width is at half height, for a Gaussian. It takes one vibration along the line for all those in the cell, and so is narrower than they would give wherever soft and stiff ones both take part. A cross-section is for direct capture by many phonons alone, into one final structure, and is the coefficient over √(3kT/m), with the density-of-states mass. It leaves out capture through excited or hydrogen-like states, other vibrations, Auger capture and light, so a real one can be far larger. The carrier is taken to be in its band, though many oxides trap holes by themselves. A host's atom between the sites, with an empty site beside it, has sometimes just swung aside by about 1 Å, with its bonds whole. A small v is a vacancy.", "band_gap_eV": {"HSE06": 1.14, "DD-r²SCAN": 1.15, "HISS": 1.42, "r²SCAN": 0.77}, "level_above_valence_band_eV": {"HSE06": 0.53, "DD-r²SCAN": 0.46, "HISS": 0.8, "r²SCAN": 0.21}, "distance_between_the_minima_u½Å": {"HSE06": 0.42, "DD-r²SCAN": 0.42, "HISS": 0.41, "r²SCAN": 0.4}, "longest_move_of_an_atom_Å": {"HSE06": 0.02, "DD-r²SCAN": 0.02, "HISS": 0.02, "r²SCAN": 0.02}, "states": [{"charge": 2, "net_spin_μB": 0, "structure_in_HSE06": "One Se lies on a 4-fold site of Si, with 4 Si at 2.51 Å.", "relaxation_energy_eV": {"HSE06": 0.03, "DD-r²SCAN": 0.03, "HISS": 0.03, "r²SCAN": 0.03}, "phonon_energy_meV": {"HSE06": 37, "DD-r²SCAN": 37, "HISS": 38, "r²SCAN": 37}, "Huang_Rhys_factor": {"HSE06": 0.76, "DD-r²SCAN": 0.79, "HISS": 0.78, "r²SCAN": 0.71}}, {"charge": 1, "net_spin_μB": 1, "structure_in_HSE06": "One Se lies on a 4-fold site of Si, with 4 Si at 2.53 Å.", "relaxation_energy_eV": {"HSE06": 0.03, "DD-r²SCAN": 0.03, "HISS": 0.03, "r²SCAN": 0.03}, "phonon_energy_meV": {"HSE06": 37, "DD-r²SCAN": 37, "HISS": 38, "r²SCAN": 37}, "Huang_Rhys_factor": {"HSE06": 0.76, "DD-r²SCAN": 0.79, "HISS": 0.78, "r²SCAN": 0.71}}], "electron_capture": {"reaction": "Se_Si(+2) + e⁻ → Se_Si(+1)", "centre": "attractive", "energy_released_eV": {"HSE06": 0.6, "DD-r²SCAN": 0.69, "HISS": 0.62, "r²SCAN": 0.56}, "barrier_rests_on_an_extended_curve_in": "HSE06, DD-r²SCAN, HISS and r²SCAN", "barrier_on_the_curves_eV": {"HSE06": "over 2.5", "DD-r²SCAN": "over 2.5", "HISS": "over 2.5", "r²SCAN": "over 2.5"}, "Marcus's_barrier_eV": {"HSE06": "over 2.5", "DD-r²SCAN": "over 2.5", "HISS": "over 2.5", "r²SCAN": "over 2.5"}, "emitted_light_eV": {"HSE06": 0.58, "DD-r²SCAN": 0.66, "HISS": 0.59, "r²SCAN": 0.54}, "its_width_at_0_K_eV": {"HSE06": 0.08, "DD-r²SCAN": 0.08, "HISS": 0.08, "r²SCAN": 0.07}, "absorbed_light_that_frees_the_carrier_eV": {"HSE06": 0.63, "DD-r²SCAN": 0.72, "HISS": 0.65, "r²SCAN": 0.59}, "doubts_on_the_cross_section": "In HSE06 the capture releases over three times its relaxation energy, where one vibration gives far too little, and other routes usually take over. An attractive centre often captures much faster through its hydrogen-like states.", "direct_multiphonon_cross_section_at_300_K_cm²": {"HSE06": "under 1e-24", "DD-r²SCAN": "under 1e-24", "HISS": "under 1e-24", "r²SCAN": "under 1e-24"}, "in_HSE06": {"coupling_eV_per_u½Å": 0.037, "coupling_taken_at": "Se_Si(+1)", "Sommerfeld_factor_at_300_K": 15.0}}, "hole_capture": {"reaction": "Se_Si(+1) + h⁺ → Se_Si(+2)", "centre": "repulsive", "energy_released_eV": {"HSE06": 0.53, "DD-r²SCAN": 0.46, "HISS": 0.8, "r²SCAN": 0.21}, "barrier_on_the_curves_eV": {"HSE06": "over 2.5", "DD-r²SCAN": 1.77, "HISS": "over 2.5", "r²SCAN": 0.33}, "Marcus's_barrier_eV": {"HSE06": 2.28, "DD-r²SCAN": 1.58, "HISS": "over 2.5", "r²SCAN": 0.32}, "emitted_light_eV": {"HSE06": 0.51, "DD-r²SCAN": 0.43, "HISS": 0.77, "r²SCAN": 0.18}, "its_width_at_0_K_eV": {"HSE06": 0.08, "DD-r²SCAN": 0.08, "HISS": 0.08, "r²SCAN": 0.07}, "absorbed_light_that_frees_the_carrier_eV": {"HSE06": 0.56, "DD-r²SCAN": 0.49, "HISS": 0.83, "r²SCAN": 0.24}, "doubts_on_the_cross_section": "In HSE06 the capture releases over three times its relaxation energy, where one vibration gives far too little, and other routes usually take over. The coupling along the line is very weak, as it is where symmetry forbids it, so other vibrations, or a band just past the edge, may carry the capture.", "direct_multiphonon_cross_section_at_300_K_cm²": {"HSE06": "under 1e-24", "DD-r²SCAN": "under 1e-24", "HISS": "under 1e-24", "r²SCAN": 1.1e-22}, "in_HSE06": {"coupling_eV_per_u½Å": 0.0001, "coupling_taken_at": "Se_Si(+2)", "Sommerfeld_factor_at_300_K": 0.042}}, "agreement_between_methods": {"the_level_lies": {"in the gap's lower half": "HSE06, DD-r²SCAN and r²SCAN", "in the gap's upper half": "HISS"}, "the_lower_barrier_on_the_curves_is": {"neither, within 0.05 eV or both too high": "HSE06 and HISS", "the hole's": "DD-r²SCAN and r²SCAN"}, "the_electron's_capture_is": {"inverted": "HSE06, DD-r²SCAN, HISS and r²SCAN"}, "the_hole's_capture_is": {"inverted": "HSE06, DD-r²SCAN, HISS and r²SCAN"}, "range_of_λ_among_the_hybrids_as_percent_of_its_mean": 5}, "atoms_in_HSE06": {"orbital_that_takes_the_carrier": "By Löwdin's projections at x = 0.5 and one k-point, which can make like atoms differ, it has 13% on Si2 (mostly p), 13% on Si1 (mostly p), 13% on Si3 (mostly p), 10% on Si4 (mostly p) and 10% on Se1 (mostly s), and 9% on the half of the atoms that is furthest from the defect.", "bonds_and_near_distances_that_change_most_Å_from_+2_to_+1": ["Si1–Se1 2.507 → 2.529", "Si2–Se1 2.507 → 2.529", "Si3–Se1 2.507 → 2.529", "Si4–Se1 2.507 → 2.528", "Si6–Si1 2.354 → 2.341", "Si5–Si1 2.354 → 2.341"], "columns": "atom | place at x = 0, in Å from the defect's middle | move to x = 1, in Å | moments at x = 0 and 1, in μB", "nearest_atoms": ["Se1 | 0.00 0.00 0.00 | 0.00 0.00 0.00 | 0.00 0.05", "Si1 | 1.45 -1.45 -1.45 | 0.01 -0.01 -0.01 | 0.00 0.10", "Si2 | 1.45 1.45 1.45 | 0.01 0.01 0.01 | 0.00 0.10", "Si3 | -1.45 -1.45 1.45 | -0.01 -0.01 0.01 | 0.00 0.10", "Si4 | -1.45 1.45 -1.45 | -0.01 0.01 -0.01 | 0.00 0.10", "Si5 | 2.74 0.03 -2.74 | 0.00 -0.01 0.00 | 0.00 0.01", "Si6 | -0.03 -2.74 -2.74 | 0.01 0.00 0.00 | 0.00 0.01"]}, "curves_in_HSE06": {"columns": "x | Q in u½Å | the cell's energy in eV above its own minimum, of Se_Si(+2) | of Se_Si(+1). Brackets mark a point that the curve leaves out, as one charge's electrons are changing their state there or before it, and a dash one that wasn't obtained.", "points": ["-9.56 | -3.98 | 2.605 | (3.044)", "-7.04 | -2.93 | 1.403 | (1.783)", "-4.62 | -1.92 | 0.601 | 0.879", "-2.23 | -0.93 | 0.140 | 0.293", "0.00 | 0.00 | 0.000 | 0.028", "0.50 | 0.21 | 0.007 | 0.007", "1.00 | 0.42 | 0.028 | 0.000", "3.23 | 1.35 | 0.293 | 0.140", "5.61 | 2.34 | 0.883 | 0.601", "8.04 | 3.35 | 1.811 | 1.401", "10.58 | 4.41 | 3.141 | 2.601"]}, "host_crystal": {"primitive_cell_Å": ["0.0000 2.7221 -2.7221", "-2.7221 -2.7221 0.0000", "0.0000 2.7221 2.7221"], "supercell_matrix": [[-3, -6, -3], [-3, 0, 3], [-3, 0, -3]], "nearest_image_Å": 16.3, "means_over_directions_in_HSE06": {"optical_permittivity": 11.22, "static_permittivity": 11.2}, "masses_of_one_band_and_valley_in_HSE06": {"electron": {"density_of_states": 0.32, "harmonic_mean": 0.26}, "hole": {"density_of_states": 0.57, "harmonic_mean": 0.22}}}, "run_times": ["HSE06 relaxation and search for lower electronic states in our DFT code, 3 runs (216 atoms): 23 to 31 s each on one H200.", "HSE06 in our DFT code: both charges' relaxations, the points of both curves, and the searches for lower electronic states (216 atoms): 221 s on one H200.", "HSE06 relaxation of the perfect supercell, and band edges in the primitive cell, in our DFT code (216 atoms): 23 s on one H200.", "HSE06 electron–phonon couplings with the band edges in our DFT code (216 atoms): 199 s on one H200.", "DD-r²SCAN in our DFT code: both charges' relaxations, the points of both curves, and the searches for lower electronic states (216 atoms): 529 s on one H200.", "DD-r²SCAN relaxation of the perfect supercell, and band edges in the primitive cell, in our DFT code (216 atoms): 22 s on one H200.", "HISS in our DFT code: both charges' relaxations, the points of both curves, and the searches for lower electronic states (216 atoms): 230 s on one H200.", "HISS relaxation of the perfect supercell, and band edges in the primitive cell, in our DFT code (216 atoms): 29 s on one H100.", "r²SCAN in our DFT code: both charges' relaxations, the points of both curves, and the searches for lower electronic states (216 atoms): 1,786 s on 32 vCPUs (AMD EPYC).", "r²SCAN relaxation of the perfect supercell, and band edges in the primitive cell, in our DFT code (216 atoms): 46 s on 32 vCPUs (AMD EPYC)."]}